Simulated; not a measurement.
{"formula": "SrSnSi", "space_group": "C2/m", "property": "orbital make-up of the electronic states", "method": {"name": "r²SCAN, with Löwdin's projections of the states", "program": "our DFT code", "known_error": "In our tests on 61 crystals, our DFT code and VASP agreed within 0.05 eV on a centre and 1 point on a share nine times in ten, but another choice of orbitals often changes a share by 10 to 60% of itself, and typically moves a centre by 0.1 eV, or by 0.3 for an early metal's d and 0.7 for a metal's p."}, "notes": ["Our DFT code projects the states on free atoms' orbitals, made orthogonal by Löwdin's method, and our own script averages over energy, so counts and shares are approximate.", "A shell's centre is the mean energy of the middle 80% of its filled states, over all its element's atoms, and its marks are the means around their 10% and 90% points. Its count includes its share of the bonds, so a formally empty shell has one too.", "Energies are from the Fermi level, and states are counted down to −17 eV. A shell may have gaps between its marks, so its centre is a mean and needn't be a level. Weight in a distant band can pull a mark far out, and the centre too.", "Densities of states are of both spins, and are converged to about 5%, except beside narrow peaks and in dips. Those at the Fermi level are averaged over about 0.1 eV, so beside a steep edge they take in its tail.", "The rest of the states lies in shells that aren't named, such as most elements' outer s, or in no orbital, as between the atoms. Most metals' empty p shells aren't projected on, so their neighbours' counts and shares take in part of that weight.", "The empty d shell of Sr is projected on for the shares, and not for the counts.", "The d shell of Sr is wide enough to take in part of the neighbours' states, so its weight at the Fermi level can be too high.", "These states are calculated without spin–orbit coupling, which would split Sn 5p."], "values": {"filled_shells": {"Sn 5s": {"electrons_per_atom": 1.5, "centre_eV": -7.84, "lower_mark_eV": -10.3, "upper_mark_eV": -3.8}, "Sn 5p": {"electrons_per_atom": 3.1, "centre_eV": -2.99, "lower_mark_eV": -7.2, "upper_mark_eV": -1.2}, "Si 3p": {"electrons_per_atom": 3.2, "centre_eV": -3.3, "lower_mark_eV": -7.5, "upper_mark_eV": -1.3}}, "states_at_the_fermi_level_per_eV_per_atom": 0.11, "mean_states_per_eV_per_atom_in_ranges_from_the_fermi_level": {"−1.5 to 0 eV": 0.29, "−0.3 to 0 eV": 0.092, "0 to 0.3 eV": 0.12, "0 to 1.5 eV": 0.47}, "shares_at_the_fermi_level_percent": {"Sr 4d": 31, "Sn 5p": 28, "Si 3p": 20, "Sn 5s": 11, "the rest": 10}, "states_at_the_fermi_level_per_eV_per_atom_of_its_element": {"Sr 4d": 0.1, "Sn 5s": 0.035, "Sn 5p": 0.092, "Si 3p": 0.065}}, "structure": {"cell": {"a": 13.004, "b": 4.286, "c": 7.397, "beta": 124.26}, "sites": [["Sr", "4i", 0.2374, 0, 0.2525], ["Sn", "4i", 0.4592, 0, 0.1499], ["Si", "4i", 0.0567, 0, 0.4159]], "relaxed_in": "r²SCAN", "starting_structure": "a calculated one from the Alexandria database"}, "ground_state": {"method": "r²SCAN", "program": "our DFT code", "energy_above_hull_meV_per_atom": 68, "magnetic_order": "none"}, "notes_on_the_results": {"notes": ["Within 1.5 eV of the Fermi level the density of states, per eV and atom and averaged over about 0.1 eV, is highest (0.98) at +1.40 eV. Within 1.5 eV of the Fermi level it is lowest (0.085) at −0.20 eV."]}, "run_times": {"this_property": ["Our DFT code, r²SCAN single point with density of states, 2 runs (6 atoms, 10×10×10 k-mesh, 18×18×18 k-mesh for the density of states): 34 s to 1.7 min each on 16 vCPUs.", "Of these, the runs added for the analysis of the shells (methods run: r²SCAN) used 27 vCPU-minutes.", "Of these, the runs added for the analysis of the Fermi level (methods run: r²SCAN) used 9.1 vCPU-minutes.", "A calculation may also rest on runs that weren't added for it."]}}